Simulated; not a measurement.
{"formula": "Ba6AgP2", "space_group": "P-31m", "property": "electric field gradients and quadrupole couplings", "method": {"name": "r²SCAN+rVV10", "program": "dft", "known_error": "These runs use the DFT code's usual PAW data, as the ground state did."}, "notes": ["The gradients are for atoms at rest. Vzz is the tensor's principal value of largest size. A coupling is the size of eQVzz/h, for the isotope's tabulated quadrupole moment Q (Stone, IAEA, INDC(NDS)-0833, 2021).", "The gradients are those of the magnetic state, whose order, uneven filling of the orbitals or slight distortion can give a site a gradient or an asymmetry that the structure's symmetry forbids. Where it makes a site's atoms differ, the largest is given. An NQR line leaves out the hyperfine field of that order, which would split it.", "The remaining notes are on the crystal's structure and ground state.", "r²SCAN+rVV10 can give a metal moments that are too large, or that the real one lacks, and can choose the wrong order."], "caution": "Some of these results are doubtful; see the notes after them.", "values": {"sites": {"Ba": {"Vzz_1e21_V_per_m2": 14.1, "asymmetry": 0.42, "Vzz_axis": "at 89° to its shortest bond (to P)", "isotope": "137Ba", "quadrupole_coupling_size_MHz": 80.6, "highest_NQR_line_MHz": 41.5}, "Ag": {"Vzz_1e21_V_per_m2": 1.28, "asymmetry": 0.0}, "P": {"Vzz_1e21_V_per_m2": 0.38, "asymmetry": 0.0}}}, "structure": {"cell": {"a": 7.964, "c": 7.813}, "sites": [["Ba", "6k", 0.3486, 0, 0.2662], ["Ag", "1a", 0, 0, 0], ["P", "2d", "1/3", "2/3", 0.5]], "relaxed_in": "r²SCAN+rVV10", "starting_structure": "a calculated one from the Alexandria database"}, "ground_state": {"method": "r²SCAN+rVV10", "program": "dft", "energy_above_hull_meV_per_atom": 64, "magnetic_order": "ferromagnetic", "kind_of_order_is_decided_in_this_method": false}, "notes_on_the_results": {"notes": ["At Ag and P, a coarser mesh of k-points may change the gradient by up to a quarter, or by 0.04 × 10²¹ V/m² where it is small.", "The remaining notes are on the crystal's structure and ground state.", "The magnetic order is undecided, since no order with opposed spins was tried."]}, "run_times": {"this_property": ["r²SCAN+rVV10 single point with electric field gradients (9 atoms, 1,200 k-points, spin-polarised): 1.8 min on 16 vCPUs (Intel Xeon).", "r²SCAN+rVV10 single point with electric field gradients on a coarser k-mesh as a check (9 atoms, 8×8×8 k-mesh, spin-polarised): 3.0 min on 4 vCPUs (Intel Xeon).", "Together these used 40 vCPU-minutes."]}}